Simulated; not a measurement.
{"formula": "TbY3S6", "space_group": "P2_1/m", "property": "refractive index and optical absorption", "method": {"name": "r²SCAN by independent particles, moved to HSE06's gap, without excitons, local fields, phonons or spin–orbit coupling", "program": "our DFT code", "known_error": "We have no test with 4f electrons held in the core, and in our tests on 54 other crystals with direct gaps over 1.2 eV, it missed the refractive index measured below the gap by 3% on average."}, "notes": ["The 4f electrons of Tb are held in the core, so every transition from or to them is missing, and the real crystal can absorb light below these onsets.", "The onsets share the error of HSE06's gap. In our tests on six semiconductors with 4f electrons in the core, HSE06's gap was narrower than the measured one, mostly an edge of absorption, by 0.35 eV on average and by up to 0.6.", "The remaining notes are on the crystal's structure and ground state.", "Tb is calculated as trivalent, with its 4f electrons held in the core, so their moment and levels are left out. Its PAW file is pslibrary's, regenerated with an added f projector that was set by agreement with VASP.", "The gap in r²SCAN is typically 20 to 30% too narrow, by our tests."], "caution": "Some of these results are doubtful; see the notes after them.", "structure": {"cell": {"a": 11.022, "b": 3.948, "c": 11.289, "beta": 108.69}, "sites": [["Tb", "2e", 0.0448, 0.25, 0.1906], ["Y", "2e", 0.1612, 0.25, 0.584], ["Y", "2e", 0.4333, 0.25, 0.3315], ["Y", "2e", 0.6826, 0.25, 0.0034], ["S", "2e", 0.1108, 0.25, 0.9622], ["S", "2e", 0.3981, 0.25, 0.563], ["S", "2e", 0.477, 0.25, 0.1127], ["S", "2e", 0.7449, 0.25, 0.7765], ["S", "2e", 0.8092, 0.25, 0.2509], ["S", "2e", 0.9185, 0.25, 0.5982]], "relaxed_in": "r²SCAN", "starting_structure": "a calculated one from the Alexandria database"}, "values": {"refractive_index_at_long_wavelengths": 2.48, "electronic_permittivity": 6.16, "refractive_index_at_589_nm": 2.65, "refractive_index_at_589_nm_by_polarisation": {"along a": 2.62, "along b": 2.65, "perpendicular to the ab plane": 2.66}, "birefringence_at_long_wavelengths": 0.027, "birefringence_at_589_nm": 0.037, "abbe_number": null, "onset_of_direct_absorption_at_1_per_μm_eV": 2.57, "onset_above_band_gap_eV": 0.63, "onset_of_direct_absorption_at_10_per_μm_eV": 3.71, "direct_absorption_at_589_nm_per_μm": 0.014, "efficiency_of_an_ideal_solar_cell_0.5_μm_thick_by_direct_absorption_percent": 8.7}, "ground_state": {"method": "r²SCAN", "program": "our DFT code", "energy_above_hull_meV_per_atom": 8, "magnetic_order_without_4f_moments": "none"}, "notes_on_the_results": {"notes": ["Every transition is moved up by 0.49 eV, which makes the least direct gap 1.95 eV, as in HSE06. That is also its band gap.", "The transition across r²SCAN's least direct gap, at Γ, is forbidden or nearly so: its Kane energy 2|p|²/m is under 0.01 eV. The first transition at that point whose mean Kane energy is 1 eV or more lies 1.42 eV higher.", "Direct absorption that is under 1 per μm, but can still matter in a thick piece, begins at the least direct gap of 1.95 eV.", "Some polarisation reaches 1 per μm at 2.49 eV, and at 2.67 eV all of them do, a spread of 0.18 eV. The first polarisation lies at 22° from c and the last along b, 90° apart.", "Up to 9 eV, the mean ε₂, smoothed by 0.1 eV, has a peak of 9.1 at 6.8 eV.", "Light of 589 nm lies above the direct gap, so the index there is the real part of a complex one, which we haven't tested and which can change fast with the wavelength. The mean index rises by 0.1681 from 656 to 486 nm, for an Abbe number of 9.8, which doesn't count, since the crystal absorbs at or near those wavelengths.", "Sunlight (AM1.5G) offers 15.8 mA/cm² above the band gap of 1.95 eV, of which a film 500 nm thick on a mirror, with no reflection at its front, absorbs 5.8. With only the radiative loss of a perfect absorber with that gap, a film's efficiency would be 8.7%."]}, "run_times": {"this_property": ["Our DFT code, HSE06 single point with band energies (20 atoms, 36 k-points, bands at 3 k-points): 18 min on 32 vCPUs (AMD EPYC).", "Our DFT code, r²SCAN single point with independent-particle optics (20 atoms, 48 k-points, 206 bands, k·p interpolation between the k-points): 2.6 min on 4 vCPUs (AMD EPYC).", "Our DFT code, r²SCAN single point with independent-particle optics (20 atoms, 48 k-points, 1 k-point for the optics, 70 empty bands): 34 s on 4 vCPUs (AMD EPYC).", "Together these used 9.9 vCPU-hours."]}}